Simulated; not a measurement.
{"formula": "LiFe(SO4)F", "space_group": "P-1", "property": "dielectric response", "method": {"name": "r²SCAN+U (U = 2.5 eV on Fe) finite displacements for the vibrations and the Born charges, by forces and Berry phases, and HSE06 perturbation theory for the electronic permittivity, at 0 K, in its magnetic order", "program": "dft", "known_error": "In our tests of this method on magnetic insulators in which HSE06 gave a value, most of them with a U, the electronic permittivity was typically 5% from the measured one (12 crystals, whose mean errors reached 10%), and the static one typically 7% (15, many measured at room temperature, whose mean errors reached 21%)."}, "notes": ["Perturbation theory here doesn't take r²SCAN with spin, so the electronic permittivity is HSE06's, on the same structure.", "The indices and the reflectance, at normal incidence, hold well below the gap and above the vibrations, and the polarisability is by Clausius and Mossotti's relation. A single permittivity is a mean over directions, and the single index and the reflectance follow from the mean electronic permittivity. The principal indices are listed lowest first, and the birefringence is their spread.", "Tensors have x along a and y in the plane of a and b, and a Born tensor is that of the atom at its site's listed position, with a row for each direction of the field. An element's sites are numbered in the structure's order.", "The listed frequencies are harmonic, at Γ and transverse, with each degenerate set given once. Stability away from Γ wasn't calculated.", "The remaining notes are on the crystal's structure and ground state.", "In our tests on oxides, the gap in r²SCAN with a U missed measured ones by 0.5 eV on average, and was about as often too wide as too narrow.", "r²SCAN+U can choose the wrong magnetic order, or give one to a crystal that really has none."], "structure": {"cell": {"a": 5.164, "b": 5.507, "c": 7.243, "alpha": 105.97, "beta": 106.98, "gamma": 99.2}, "sites": [["Li", "2i", 0.2816, 0.6418, 0.3021], ["Fe", "1a", 0, 0, 0], ["Fe", "1b", 0, 0, 0.5], ["S", "2i", 0.3202, 0.6411, 0.7486], ["O", "2i", 0.0815, 0.6437, 0.8236], ["O", "2i", 0.2898, 0.7794, 0.597], ["O", "2i", 0.3195, 0.3659, 0.6451], ["O", "2i", 0.4124, 0.2381, 0.0802], ["F", "2i", 0.1205, 0.9054, 0.2528]], "relaxed_in": "r²SCAN+U (U = 2.5 eV on Fe)", "starting_structure": "a calculated one from the Materials Project"}, "values": {"static_permittivity": 6.77, "electronic_permittivity": 2.51, "ionic_permittivity": 4.27, "refractive_index": 1.58, "principal_refractive_indices": [1.564, 1.589, 1.596], "birefringence": 0.032, "reflectance_below_the_gap": 0.051, "electronic_polarisability_Å3_per_formula_unit": 7.29, "static_permittivity_tensor": [[6.27, -0.2, -0.86], [-0.2, 6.81, 0.63], [-0.86, 0.63, 7.24]], "electronic_permittivity_tensor": [[2.51, -0.02, 0.02], [-0.02, 2.51, 0.04], [0.02, 0.04, 2.49]], "born_charges_e": [{"site": "Li", "mean": 1.12, "tensor": [[1.27, -0.01, -0.01], [-0.07, 1.06, -0.03], [-0.07, -0.03, 1.04]]}, {"site": "Fe1", "mean": 2.39, "tensor": [[2.46, 0.03, -0.2], [0.08, 2.12, -0.15], [0.22, 0.11, 2.59]]}, {"site": "Fe2", "mean": 2.39, "tensor": [[1.99, -0.14, -0.13], [0.05, 2.77, 0.09], [0.03, 0.05, 2.42]]}, {"site": "S", "mean": 3.6, "tensor": [[3.6, 0, 0.54], [-0.22, 3.54, 0.17], [-0.12, -0.03, 3.65]]}, {"site": "O1", "mean": -1.48, "tensor": [[-2.16, 0.02, 0.4], [0.03, -1.05, -0.14], [0.49, -0.14, -1.22]]}, {"site": "O2", "mean": -1.48, "tensor": [[-1.05, 0.21, -0.16], [0.23, -1.75, 0.66], [-0.06, 0.71, -1.65]]}, {"site": "O3", "mean": -1.54, "tensor": [[-1.21, 0.14, -0.02], [0.25, -2.15, -0.67], [0.11, -0.63, -1.26]]}, {"site": "O4", "mean": -1.45, "tensor": [[-1.73, -0.32, -0.83], [-0.27, -1.02, -0.29], [-0.68, -0.27, -1.61]]}, {"site": "F", "mean": -1.16, "tensor": [[-0.94, 0.02, 0.25], [-0.01, -1.06, 0.34], [0.21, 0.31, -1.46]]}], "infrared_active_frequencies_cm-1": [77, 130, 147, 159, 188, 195, 211, 236, 246, 277, 282, 335, 370, 444, 459, 482, 504, 608, 615, 635, 987, 1078, 1092, 1158], "permittivity_that_each_adds": [0.51, 0.04, 0.31, 0.17, 0.38, 0.47, 0.18, 0.15, 0.23, 0.11, 0.31, 0.37, 0.07, 0.24, 0.01, 0.07, 0.16, 0.03, 0.04, 0.02, 0.01, 0.14, 0.11, 0.13], "other_optical_frequencies_cm-1": [80, 118, 141, 157, 198, 212, 217, 253, 293, 343, 396, 445, 467, 497, 615, 629, 639, 988, 1048, 1094, 1186], "highest_polar_longitudinal_frequency_cm-1": 1252}, "ground_state": {"method": "r²SCAN+U", "program": "dft", "energy_above_hull_meV_per_atom": 9, "magnetic_order": "antiferromagnetic"}, "notes_on_the_results": {"notes": ["Of the 4.27 that the ions add to the mean permittivity, 0.51 comes from the vibration at 77 cm⁻¹ (kinetic energy 67% O and 22% Fe), 0.47 from that at 195 cm⁻¹ (58% Fe, 25% O and 10% F) and 0.38 from that at 188 cm⁻¹ (52% Fe and 38% F). The polar vibrations' mean frequency, weighted by what each adds and taken over inverse squares, is 165 cm⁻¹.", "The lowest optical vibration's kinetic energy is 67% O and 22% Fe, and the highest one's 56% O and 43% S.", "The structure's symmetry forbids piezoelectricity.", "For comparison, the crystal was relaxed again and calculated wholly in PBEsol, with a U of 3.5 eV on Fe. Its volume there is 0.3% larger. Its gap on the k-mesh is then 3.22 eV. That gives a mean electronic permittivity of 2.74 and a static one of 7.39, with the lowest vibration at 74 cm⁻¹. That relaxation, and any run in PBEsol with phonons or Berry phases, count in this record's times, but not in its values."]}, "run_times": {"this_property": ["r²SCAN+U finite-difference Γ-point phonons with their ground state (32 atoms, 30 k-points, spin-polarised): 33 min on 16 vCPUs (AMD EPYC).", "r²SCAN+U single point with Berry-phase polarisation, 49 runs (32 atoms, 60 k-points, spin-polarised): 29 to 75 s each on 16 vCPUs (AMD EPYC), summing to 46 min.", "HSE06 single point (32 atoms, 8 k-points, spin-polarised): 10 min on 16 vCPUs (AMD EPYC).", "HSE06 DFPT permittivity and Born charges with their ground state (32 atoms, 8 k-points, further k-points of its own for the field's response, spin-polarised): 3.9 min on 32 vCPUs (AMD EPYC).", "PBEsol+U single point, 3 runs (32 atoms, spin-polarised): from 9 s (30 k-points) to 24 s (120 k-points) on 16 vCPUs (AMD EPYC), summing to 46 s.", "PBEsol+U search for the lowest filling of the orbitals (32 atoms, 8 k-points, spin-polarised, light settings): 87 s on 4 vCPUs (AMD EPYC).", "PBEsol+U relaxation (32 atoms, 30 k-points, spin-polarised, 6 steps): 19 s on 16 vCPUs (AMD EPYC).", "PBEsol+U single point with band energies, 2 runs (32 atoms, 120 k-points, spin-polarised): 49 s (bands at 76 k-points) and 55 s (bands at 116 k-points) on 16 vCPUs (AMD EPYC).", "PBEsol+U DFPT Γ-point phonons, permittivity and Born charges with their ground state (32 atoms, 30 k-points, spin-polarised): 83 min on 16 vCPUs (AMD EPYC).", "Together these used 49 vCPU-hours."]}}